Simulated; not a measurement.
{"formula": "CaLaFe2O6", "space_group": "Pmn2_1", "property": "magnetic ground state among collinear orders", "method": {"name": "r²SCAN+U (U = 2.5 eV on Fe)", "program": "dft", "known_error": "On oxides and halides with a U in our tests, it told rightly whether a magnet has a net moment or is an antiferromagnet in 158 of 184, missed measured ordered moments by 0.3 μB on average, and gave an order to 10 of 11 that really have none. Its competing phases and elements may have used any of our builds. Put on one zero, their energies agreed within 0.13 meV per atom in nine of ten, but about one magnetic run in fifty ended in another state."}, "notes": ["The moments are spins alone, and a site's is that within a sphere whose radius is about 0.4 of its atom's shortest bond.", "A label such as O1 counts that element's sites, in the structure's order.", "The polarisation is averaged over about 0.1 eV."], "caution": "Some of these results are doubtful; see the notes after them.", "structure": {"cell": {"a": 7.706, "b": 5.479, "c": 5.45}, "sites": [["Ca", "2a", 0, 0.2104, 0], ["La", "2a", 0, 0.7232, 0.4864], ["Fe", "4b", 0.2493, 0.2505, 0.4914], ["O", "2a", 0, 0.2612, 0.5667], ["O", "2a", 0, 0.7657, 0.9279], ["O", "4b", 0.2105, 0.4638, 0.2057], ["O", "4b", 0.216, 0.9698, 0.2707]], "relaxed_in": "r²SCAN+U (U = 2.5 eV on Fe)", "starting_structure": "a calculated one from the Materials Project"}, "values": {"magnetic_order": "ferromagnetic", "kind_of_order_is_decided_in_this_method": false, "net_moment_μB_per_formula_unit": 9.0, "magnetisation_T": 0.91, "site_moments_μB": {"Fe": 3.76, "O1": 0.13, "O2": 0.13, "O3": 0.13, "O4": 0.13}, "spin_polarisation_at_fermi_level_percent": 100, "whole_band_gap_of_the_insulating_spin_eV": 2.1, "list_of_orders": [{"order": "parallel spins", "energy_meV_per_magnetic_atom": 0}, {"order": "spins opposed in none of the Fe–Fe pairs at 3.84 Å, 2/5 at 3.86 Å and 3/5 at 5.46 Å", "energy_meV_per_magnetic_atom": 4.9}, {"order": "spins opposed in none of the Fe–Fe pairs at 3.84 Å, 2/5 at 3.86 Å and 2/5 at 5.46 Å", "energy_meV_per_magnetic_atom": 7.7}, {"order": "spins opposed in all of the Fe–Fe pairs at 3.84 Å, 1/5 at 3.86 Å and 4/5 at 5.46 Å", "energy_meV_per_magnetic_atom": 10.3}, {"order": "spins opposed in all of the Fe–Fe pairs at 3.84 Å, all at 3.86 Å and none at 5.46 Å", "energy_meV_per_magnetic_atom": 142}]}, "ground_state": {"method": "r²SCAN+U", "program": "dft", "energy_above_hull_meV_per_atom": 8}, "notes_on_the_results": {"notes": ["By their coarse meshes of k-points, the list's energies can be several meV off.", "In r²SCAN the crystal comes out antiferromagnetic instead.", "The magnetic order is undecided, since the lowest states are too close to rank with confidence. One of them has opposed spins and no net moment, and the values are for another. The pairs that O bridges at over 140° are Fe–O–Fe at 3.84 Å (156°) and 3.86 Å (156 to 160°).", "This is the lowest state found from 15 collinear starts. The list's distances and energies, per Fe, are from rougher runs with fewer k-points, on the structure relaxed from parallel spins. With the two compared states relaxed and with the full k-points, the best other state of short period (spins opposed in all of the pairs at 3.84 Å, 1/5 at 3.86 Å and 4/5 at 5.46 Å) lies 5.6 meV per Fe higher. An order that turns over less often, as with two layers up and two down, or unevenly, as with one spin in four, lies closer to parallel spins, at +3.7 meV per Fe with the full k-points, but isn't counted as the best other state. The list leaves out further states, from +12.3 up.", "The electrons with a U may settle in several states, and this is the lowest that a search found in this cell.", "It is a half-metal, with its gap in the minority spin.", "The crystal comes out as a metal with its U, which suits insulators: a U favours moments, and an order of charges or orbitals that would open a gap can be missed."]}}